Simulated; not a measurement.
{"formula": "Nd2Cu2Cd", "space_group": "Cmmm", "property": "Raman spectrum", "method": {"name": "harmonic modes at Γ, from force constants by perturbation theory in r²SCAN", "program": "Our DFT code, with our own scripts for the modes and their symmetries", "known_error": "In our tests on 8 metals, half of 23 measured Raman lines were met within 2.1%, but three were 13 to 15% off."}, "notes": ["The lines' areas aren't calculated.", "The k-points can move a metal's low modes far: in our tests a denser mesh raised one by half in one metal, and made a large imaginary one real in another.", "Our tests of these vibrations against measurement had no crystal with a partly filled 4f shell in the core.", "The remaining notes are on the crystal's structure and ground state.", "Nd is calculated as trivalent, with its 4f electrons held in the core, so their moment and levels are left out. Its PAW file is pslibrary's, regenerated with an added f projector that was set by agreement with VASP."], "caution": "Some of these results are doubtful; see the notes after them.", "values": {"lines_allowed_by_symmetry": 6, "strongest_line_cm-1": null, "strongest_line_percent_of_area": null, "strongest_line_efficiency_1e-9_per_cm_per_sr": null, "total_efficiency_1e-9_per_cm_per_sr": null, "lines": [{"frequency_cm-1": 68, "symmetry": "B1g", "kinetic_energy_and_motion": "Nd 96%"}, {"frequency_cm-1": 68, "symmetry": "B3g", "kinetic_energy_and_motion": "Nd 95%"}, {"frequency_cm-1": 96, "symmetry": "Ag", "kinetic_energy_and_motion": "Nd 92%"}, {"frequency_cm-1": 134, "symmetry": "B3g", "kinetic_energy_and_motion": "Cu 95%"}, {"frequency_cm-1": 143, "symmetry": "Ag", "kinetic_energy_and_motion": "Cu 92%"}, {"frequency_cm-1": 185, "symmetry": "B1g", "kinetic_energy_and_motion": "Cu 96%"}], "optical_modes_by_where_symmetry_allows_them": {"Raman": "2Ag + 2B1g + 2B3g", "infrared": "2B1u + 2B2u + 2B3u"}}, "structure": {"cell": {"a": 4.236, "b": 14.485, "c": 3.739}, "sites": [["Nd", "4i", 0, 0.1326, 0], ["Cu", "4j", 0, 0.2969, 0.5], ["Cd", "2c", 0.5, 0, 0.5]], "relaxed_in": "r²SCAN", "starting_structure": "a calculated one from the Materials Project"}, "ground_state": {"method": "r²SCAN", "program": "our DFT code", "energy_above_hull_meV_per_atom": 0, "magnetic_order_without_4f_moments": "none"}, "notes_on_the_results": {"notes": ["In r²SCAN the crystal has no gap, so any laser would be in resonance.", "In its harmonic spectrum, by frozen waves, a mode at Γ or on the zone's boundary is too soft, beside the calculation's noise, to be sure of its frequency or that it's real."]}, "run_times": {"this_property": ["Our DFT code, r²SCAN DFPT Γ-point phonons with their ground state (5 atoms, 792 k-points): 9.8 min on 16 vCPUs (Intel Xeon)."]}}